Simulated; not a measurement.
{"material": "amorphous Ge₉Ga₈S₄₆.₅Te₃₆.₅", "family": "chalcogenide glasses", "design": {"Ge": 9, "As": 0, "Sb": 0, "Si": 0, "Ga": 8, "chalcogens": {"S": 56, "Te": 44}}, "nominal_atomic_percent": {"Ge": 9, "Ga": 8, "S": 46.48, "Te": 36.52}, "method": "A learned potential (a NEP fitted to r²SCAN-D3) cooled 16 melts of about 400 atoms from 1400 K at 0.5 K/ps in LAMMPS. The melts were cooled under 0.1 GPa, which was then released. The densities and neighbours are the potential's, at 300 K, over the 16 that stayed amorphous. The mean coordination counts an atom's neighbours, which lie within 1.18 times the sum of the covalent radii. The neighbours are counted in the same way. The rest are means over small cells, which the potential quenched faster. r²SCAN-D3 in the DFT code relaxed the atoms without spin, in a cell whose volume the potential had set, and HSE06 was run on the result. A gap lies between a cell's highest filled and lowest empty levels at Γ. The gap without tail states leaves about four orbitals per hundred atoms out of each band. The formation energy is from the elements' crystals, with no correction. The quench is many orders of magnitude faster than any real melt's, and the glass has no hydrogen or pores, so a deposited film may be denser or lighter. This composition may crystallise or unmix when it is really melted. In tests r²SCAN-D3 lowered the potential's resting cells by 20 to 75 meV/atom, so the potential's structures are approximate.", "check_against_measurements": {"summary": "This method's density was compared with 44 bulk chalcogenide glasses. It was 5% low on average and 12% low at worst, and a change between any two was off by 4.4% (root mean square). Between like glasses of one series it did no better than keeping the volume of an atom constant. The error follows the composition, for a reason that is unchecked. Ge–As–Se glasses with at most 25% Ge and at least 60% Se were 6 to 10% too light and GeS₂ 12%, while selenides with 33 to 40% Ge were within 2%, glasses with Ga within about 3%, and tellurides 0 to 5% too light. The number density is the same quantity over the known mean mass, so it has the same errors. No deposited film was compared, and nor was any gap, formation energy or coordination number.", "properties": {"density": {"bar": "met", "least_change_taken_as_resolved": "13%"}, "number density": {"bar": "met", "least_change_taken_as_resolved": "13%"}}}, "density_g_per_cm3": {"mean": 4.089, "standard_error": 0.009}, "atoms_per_nm3": {"mean": 33.453, "standard_error": 0.069}, "mean_coordination": {"mean": 2.435, "standard_error": 0.004}, "formation_energy_ev_per_atom": {"mean": -0.148, "standard_error": 0.006}, "r2scan_gap_ev": {"mean": 0.348, "standard_error": 0.09}, "r2scan_gap_without_tail_states_ev": {"mean": 1.227, "standard_error": 0.048}, "hse06_gap_ev": {"mean": 0.519, "standard_error": 0.125}, "hse06_gap_without_tail_states_ev": {"mean": 1.643, "standard_error": 0.064}, "each_glass_density_g_per_cm3": [4.066, 4.139, 4.096, 4.122, 4.119, 4.133, 4.105, 4.057, 4.122, 4.065, 4.036, 4.09, 4.044, 4.037, 4.101, 4.093], "neighbours": {"Ga": {"Ge": {"number": 0.006, "distance_angstrom": 2.83}, "S": {"number": 3.912, "distance_angstrom": 2.297}, "Te": {"number": 0.086, "distance_angstrom": 2.644}}, "Ge": {"Ga": {"number": 0.005, "distance_angstrom": 2.83}, "Ge": {"number": 0.014, "distance_angstrom": 2.76}, "S": {"number": 3.905, "distance_angstrom": 2.235}, "Te": {"number": 0.095, "distance_angstrom": 2.628}}, "S": {"Ga": {"number": 0.674, "distance_angstrom": 2.297}, "Ge": {"number": 0.756, "distance_angstrom": 2.235}, "S": {"number": 0.128, "distance_angstrom": 2.05}, "Te": {"number": 0.474, "distance_angstrom": 2.454}}, "Te": {"Ga": {"number": 0.019, "distance_angstrom": 2.644}, "Ge": {"number": 0.024, "distance_angstrom": 2.628}, "S": {"number": 0.604, "distance_angstrom": 2.454}, "Te": {"number": 1.567, "distance_angstrom": 2.856}}}, "small_cells": {"asked": 6, "relaxed": 6, "with_hse06": 6, "whose_relaxation_ended_early": 0, "with_crystalline_order": 0}, "run_times": ["a learned potential's quench at 0.5 K/ps in LAMMPS, 4 melts to a run, 4 runs (400 atoms): 4,258 to 5,428 s each on 4 vCPUs (AMD EPYC, Intel Xeon).", "a learned potential's quench of 6 small cells in LAMMPS (79 atoms): 326 s on 4 vCPUs (AMD EPYC).", "r²SCAN-D3 relaxation, 6 runs (79 to 83 atoms): 118 to 317 s each on 16 vCPUs (AMD EPYC, Intel Xeon).", "r²SCAN-D3 single point, 6 runs (79 to 83 atoms): 8 to 37 s each on 16 vCPUs (AMD EPYC, Intel Xeon).", "HSE06 single point, 6 runs (79 to 83 atoms): 19 to 37 s each on 16 vCPUs (AMD EPYC, Intel Xeon)."]}